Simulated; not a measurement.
{"formula": "Hg5TeS4", "space_group": "P3m1", "property": "phonon spectrum", "method": {"name": "harmonic phonons by finite displacements in r²SCAN+rVV10", "program": "Our DFT code for the forces and phonopy 4.13 for the interpolation, with our own scripts for the force constants and sums", "known_error": "In our tests of r²SCAN, 11 of 136 crystals with a measured structure had an imaginary mode, and in 7 crystals whose lowest mode was at 20i to 73i cm⁻¹, VASP's lay within 9 cm⁻¹ of it."}, "notes": ["The electrons are smeared by 0.15 eV, which weakens any anomaly that comes from the Fermi surface.", "The zone's boundary is listed only where a wave doubles the cell.", "The k-points can move a metal's low modes far: in our tests a denser mesh raised one by half in one metal, and made a large imaginary one real in another.", "A negative frequency is an imaginary one.", "The values leave out spin–orbit coupling."], "caution": "Some of these results are doubtful; see the notes after them.", "structure": {"cell": {"a": 4.249, "c": 34.92}, "sites": [["Hg", "1a", 0, 0, 0], ["Hg", "1a", 0, 0, 0.1915], ["Hg", "1a", 0, 0, 0.3826], ["Hg", "1a", 0, 0, 0.5746], ["Hg", "1a", 0, 0, 0.7882], ["Hg", "1b", "1/3", "2/3", 0.0958], ["Hg", "1b", "1/3", "2/3", 0.2871], ["Hg", "1b", "1/3", "2/3", 0.4782], ["Hg", "1b", "1/3", "2/3", 0.6926], ["Hg", "1b", "1/3", "2/3", 0.9052], ["Te", "1a", 0, 0, 0.6558], ["Te", "1a", 0, 0, 0.8685], ["S", "1a", 0, 0, 0.0732], ["S", "1a", 0, 0, 0.2651], ["S", "1a", 0, 0, 0.4566], ["S", "1b", "1/3", "2/3", 0.1692], ["S", "1b", "1/3", "2/3", 0.3609], ["S", "1b", "1/3", "2/3", 0.5523], ["S", "1b", "1/3", "2/3", 0.7646], ["S", "1b", "1/3", "2/3", 0.9771]], "relaxed_in": "r²SCAN+rVV10", "starting_structure": "a calculated one from the Alexandria database"}, "values": {"has_imaginary_modes": null, "highest_frequency_cm-1": 284, "optical_frequencies_at_gamma_cm-1": [5, 5, 8, 8, 12, 12, 13, 13, 18, 18, 19, 19, 20, 20, 21, 21, 22, 22, 31, 32, 56, 59, 74, 76, 83, 84, 88, 119, 119, 120, 120, 133, 144, 166, 166, 171, 171, 177, 177, 181, 181, 182, 185, 185, 192, 192, 197, 197, 202, 202, 223, 245, 258, 261, 269, 276, 284], "frequencies_at_zone_boundary_cm-1": {"M": [-16, -11, 11, 16, 19, 20, 20, 21, 21, 22, 22, 22, 23, 23, 25, 26, 28, 29, 30, 33, 79, 84, 86, 89, 90, 91, 92, 93, 93, 93, 134, 135, 136, 138, 154, 156, 212, 218, 220, 223, 224, 224, 229, 230, 236, 237, 243, 244, 248, 251, 253, 259, 262, 264, 266, 268, 272, 275, 277, 278], "L": [-16, -11, 10, 16, 19, 20, 20, 21, 22, 22, 22, 22, 23, 23, 24, 25, 28, 30, 30, 33, 79, 84, 87, 88, 90, 91, 92, 93, 93, 93, 134, 135, 136, 138, 154, 156, 212, 218, 220, 223, 223, 224, 229, 230, 236, 237, 243, 244, 248, 251, 253, 259, 262, 264, 266, 268, 272, 275, 277, 278], "A": [2, 2, 5, 5, 8, 8, 11, 11, 16, 16, 16, 17, 17, 17, 20, 20, 20, 20, 21, 21, 22, 22, 45, 46, 66, 69, 80, 81, 85, 88, 119, 119, 120, 120, 135, 143, 166, 166, 171, 171, 177, 177, 181, 181, 183, 185, 185, 192, 192, 197, 197, 202, 202, 222, 246, 258, 262, 269, 276, 284]}, "dispersion_cm-1": {"(ζ, 0, 0)": {"ζ = 0": [0, 0, 0, 5, 5, 8, 8, 12, 12, 13, 13, 18, 18, 19, 19, 20, 20, 21, 21, 22, 22, 31, 32, 56, 59, 74, 76, 83, 84, 88, 119, 119, 120, 120, 133, 144, 166, 166, 171, 171, 177, 177, 181, 181, 182, 185, 185, 192, 192, 197, 197, 202, 202, 223, 245, 258, 261, 269, 276, 284], "ζ = 1/4*": [-13, -12, -6, 7, 12, 15, 17, 18, 21, 21, 22, 22, 22, 23, 27, 35, 37, 41, 45, 47, 60, 66, 67, 73, 76, 81, 82, 84, 85, 86, 127, 128, 134, 138, 139, 141, 190, 195, 198, 201, 203, 209, 214, 216, 217, 219, 221, 222, 223, 226, 227, 230, 236, 240, 245, 255, 260, 263, 270, 277], "ζ = 1/2": [-16, -11, 11, 16, 19, 20, 20, 21, 21, 22, 22, 22, 23, 23, 25, 26, 28, 29, 30, 33, 79, 84, 86, 89, 90, 91, 92, 93, 93, 93, 134, 135, 136, 138, 154, 156, 212, 218, 220, 223, 224, 224, 229, 230, 236, 237, 243, 244, 248, 251, 253, 259, 262, 264, 266, 268, 272, 275, 277, 278]}, "(ζ, ζ, 0)": {"ζ = 0": [0, 0, 0, 5, 5, 8, 8, 12, 12, 13, 13, 18, 18, 19, 19, 20, 20, 21, 21, 22, 22, 31, 32, 56, 59, 74, 76, 83, 84, 88, 119, 119, 120, 120, 133, 144, 166, 166, 171, 171, 177, 177, 181, 181, 182, 185, 185, 192, 192, 197, 197, 202, 202, 223, 245, 258, 261, 269, 276, 284], "ζ = 1/3*": [-22, -17, -17, -14, -9, 12, 14, 15, 22, 22, 37, 40, 51, 52, 53, 54, 54, 55, 56, 56, 79, 80, 80, 82, 83, 84, 84, 85, 86, 86, 133, 137, 146, 147, 150, 151, 227, 227, 233, 233, 239, 241, 241, 245, 246, 249, 250, 250, 252, 255, 257, 259, 260, 260, 263, 263, 264, 265, 270, 275], "ζ = 1/2": [-16, -11, 11, 16, 19, 20, 20, 21, 21, 22, 22, 22, 23, 23, 25, 26, 28, 29, 30, 33, 79, 84, 86, 89, 90, 91, 92, 93, 93, 93, 134, 135, 136, 138, 154, 156, 212, 218, 220, 223, 224, 224, 229, 230, 236, 237, 243, 244, 248, 251, 253, 259, 262, 264, 266, 268, 272, 275, 277, 278]}, "(0, 0, ζ)": {"ζ = 0": [0, 0, 0, 5, 5, 8, 8, 12, 12, 13, 13, 18, 18, 19, 19, 20, 20, 21, 21, 22, 22, 31, 32, 56, 59, 74, 76, 83, 84, 88, 119, 119, 120, 120, 133, 144, 166, 166, 171, 171, 177, 177, 181, 181, 182, 185, 185, 192, 192, 197, 197, 202, 202, 223, 245, 258, 261, 269, 276, 284], "ζ = 1/4*": [2, 2, 5, 5, 8, 8, 8, 11, 11, 15, 15, 18, 18, 20, 20, 20, 20, 21, 21, 22, 22, 24, 39, 52, 63, 72, 78, 82, 85, 88, 119, 119, 120, 120, 134, 144, 166, 166, 171, 171, 177, 177, 181, 181, 183, 185, 185, 192, 192, 197, 197, 202, 202, 223, 246, 258, 262, 269, 276, 284], "ζ = 1/2": [2, 2, 5, 5, 8, 8, 11, 11, 16, 16, 16, 17, 17, 17, 20, 20, 20, 20, 21, 21, 22, 22, 45, 46, 66, 69, 80, 81, 85, 88, 119, 119, 120, 120, 135, 143, 166, 166, 171, 171, 177, 177, 181, 181, 183, 185, 185, 192, 192, 197, 197, 202, 202, 222, 246, 258, 262, 269, 276, 284]}}, "density_of_states": {"bin_width_cm-1": 20, "percent_of_modes": [9, 15, 6, 5, 11, 0, 6, 4, 0, 3, 7, 11, 10, 9, 0], "percent_imaginary": 4.1}, "mean_frequency_cm-1": null, "zero_point_energy_meV_per_atom": null, "vibrational_entropy_J_per_K_mol_atoms": null, "isochoric_heat_capacity_J_per_K_mol_atoms": null}, "ground_state": {"method": "r²SCAN+rVV10", "program": "our DFT code", "energy_above_hull_meV_per_atom": 63, "magnetic_order": "none"}, "notes_on_the_results": {"notes": ["The force constants are from frozen waves at 4 distinct wavevectors, on a superlattice that is at least 8 Å across. The softest waves were calculated again with more k-points. One more wave was calculated, where the interpolation was imaginary. One further wave was calculated apart, and the interpolation doesn't use it.", "It isn't settled whether any mode is imaginary. The lowest calculated mode is 16i cm⁻¹ at M. That mode's stiffness is within the calculation's noise of zero. It has 76% of its kinetic energy on Hg and 24% on Te, and moves the atoms mostly perpendicular to c. Hg moves furthest.", "The sums over the modes don't count as values, since they need every mode to be real, which is in doubt. With every imaginary mode, which is 4.1% of all, taken as a real one of the same size, the sums over the zone give a mean frequency of 130 cm⁻¹, a zero-point energy of 24.2 meV per atom, and at 298 K an entropy of 48.1 and a heat capacity of 23.8 J/(K·mol of atoms). The lowest gap in the spectrum runs from 93 to 119 cm⁻¹.", "It's calculated as a metal, without LO–TO splitting, so if the real crystal has a gap, the top of each band of modes may be too low.", "The dispersion's lines are in the reciprocal axes of the conventional cell, and run from Γ up to the wave that doubles the primitive cell. A point with * is interpolated, which is least sure for the lowest branches, and can make a real mode imaginary. On a superlattice under 10 Å across, a low mode with * can be off by half or more, as one was in our test of HfVGe. A mode with * that lies below the lowest calculated one may be the interpolation's own error. Here the interpolation may well make the lowest modes too soft.", "The remaining notes are on the crystal's structure and ground state.", "The ground state's bands, in r²SCAN+rVV10, touch or overlap only slightly, and that functional can close a real gap."]}, "run_times": {"this_property": ["Our DFT code, r²SCAN+rVV10 single point, 304 runs: from 29 s (20 atoms, 75 k-points) to 8.9 min (40 atoms, 100 k-points) on 16 vCPUs (AMD EPYC), summing to 18 h.", "phonopy, phonon spectrum and thermal properties from given force constants (20 atoms): 2 s on 4 vCPUs (Intel Xeon).", "phonopy, phonon density of states from given force constants (20 atoms): 2 s on 4 vCPUs (Intel Xeon).", "phonopy, phonon dispersion from given force constants (20 atoms): 1 s on 4 vCPUs (Intel Xeon).", "Together these used 292 vCPU-hours."]}}